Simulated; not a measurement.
{"formula": "Th2S5", "space_group": "Pbcn", "property": "infrared spectrum", "method": {"name": "r²SCAN, from the harmonic vibrations at Γ and the Born charges", "program": "dft", "known_error": "In our tests of r²SCAN on 200 measured infrared and Raman lines of 41 crystals, half of the frequencies were within 1.6% and nine in ten within 7%, soft ones worst, but no intensity was compared with a measurement."}, "notes": ["By symmetry, the optical modes are 10Ag + 11B1g + 10B2g + 11B3g, seen in Raman spectra alone; 10B1u + 9B2u + 10B3u, seen in infrared spectra alone; and 10Au, seen in neither.", "Only a few kinds of bond are examined in naming a mode's motion, so it may also stretch others.", "The lines are at their harmonic, transverse frequencies. Stability away from Γ wasn't calculated. Intensities are areas, averaged over directions and for a mole of the formula as it's written. A relative one has the largest as 100, and is null where symmetry forbids the line. Brackets give the direction of the field that is absorbed. Only the main shares of the kinetic energy are given.", "The values leave out spin–orbit coupling.", "The remaining notes are on the crystal's structure and ground state.", "The gap in r²SCAN is typically 20 to 30% too narrow, by our tests."], "caution": "Some of these results are doubtful; see the notes after them.", "values": {"infrared_active_lines": 29, "strongest_line_cm-1": 130, "its_intensity_km_per_mol": 607, "total_intensity_km_per_mol": 4054, "highest_polar_longitudinal_frequency_cm-1": 404, "lines": [{"frequency_cm-1": 48, "symmetry": "B1g", "relative_intensity": null, "raman_active": true, "kinetic_energy": "Th 89%"}, {"frequency_cm-1": 54, "symmetry": "B3g", "relative_intensity": null, "raman_active": true, "kinetic_energy": "Th 88%"}, {"frequency_cm-1": 73, "symmetry": "B1u (∥ c)", "relative_intensity": 0, "raman_active": false, "kinetic_energy": "Th 92%"}, {"frequency_cm-1": 73, "symmetry": "Ag", "relative_intensity": null, "raman_active": true, "kinetic_energy": "Th 98%"}, {"frequency_cm-1": 74, "symmetry": "B3g", "relative_intensity": null, "raman_active": true, "kinetic_energy": "Th 93%"}, {"frequency_cm-1": 75, "symmetry": "B3u (∥ a)", "relative_intensity": 3, "raman_active": false, "kinetic_energy": "Th 96%"}, {"frequency_cm-1": 76, "symmetry": "Au", "relative_intensity": null, "raman_active": false, "kinetic_energy": "Th 98%"}, {"frequency_cm-1": 80, "symmetry": "Au", "relative_intensity": null, "raman_active": false, "kinetic_energy": "Th 93%"}, {"frequency_cm-1": 80, "symmetry": "B1u (∥ c)", "relative_intensity": 0, "raman_active": false, "kinetic_energy": "Th 97%"}, {"frequency_cm-1": 82, "symmetry": "B1g", "relative_intensity": null, "raman_active": true, "kinetic_energy": "Th 87%"}, {"frequency_cm-1": 83, "symmetry": "Ag", "relative_intensity": null, "raman_active": true, "kinetic_energy": "Th 96%"}, {"frequency_cm-1": 90, "symmetry": "B3u (∥ a)", "relative_intensity": 8, "raman_active": false, "kinetic_energy": "Th 84%, S 16%"}, {"frequency_cm-1": 90, "symmetry": "Ag", "relative_intensity": null, "raman_active": true, "kinetic_energy": "Th 96%"}, {"frequency_cm-1": 95, "symmetry": "B3g", "relative_intensity": null, "raman_active": true, "kinetic_energy": "Th 98%"}, {"frequency_cm-1": 103, "symmetry": "B1g", "relative_intensity": null, "raman_active": true, "kinetic_energy": "Th 94%"}, {"frequency_cm-1": 108, "symmetry": "B2g", "relative_intensity": null, "raman_active": true, "kinetic_energy": "Th 98%"}, {"frequency_cm-1": 111, "symmetry": "B2u (∥ b)", "relative_intensity": 1, "raman_active": false, "kinetic_energy": "Th 98%"}, {"frequency_cm-1": 113, "symmetry": "B2g", "relative_intensity": null, "raman_active": true, "kinetic_energy": "Th 86%"}, {"frequency_cm-1": 118, "symmetry": "Au", "relative_intensity": null, "raman_active": false, "kinetic_energy": "Th 84%, S 16%"}, {"frequency_cm-1": 123, "symmetry": "B2u (∥ b)", "relative_intensity": 0, "raman_active": false, "kinetic_energy": "Th 95%"}, {"frequency_cm-1": 124, "symmetry": "B3u (∥ a)", "relative_intensity": 90, "raman_active": false, "kinetic_energy": "S 88%", "motion": "shifts S₂ groups"}, {"frequency_cm-1": 127, "symmetry": "B2g", "relative_intensity": null, "raman_active": true, "kinetic_energy": "Th 97%"}, {"frequency_cm-1": 130, "symmetry": "B1u (∥ c)", "relative_intensity": 100, "raman_active": false, "kinetic_energy": "S 85%, Th 15%", "motion": "shifts S₂ groups"}, {"frequency_cm-1": 133, "symmetry": "Ag", "relative_intensity": null, "raman_active": true, "kinetic_energy": "S 98%"}, {"frequency_cm-1": 137, "symmetry": "Au", "relative_intensity": null, "raman_active": false, "kinetic_energy": "S 82%, Th 18%"}, {"frequency_cm-1": 148, "symmetry": "B3g", "relative_intensity": null, "raman_active": true, "kinetic_energy": "S 92%", "motion": "shifts S₂ groups"}, {"frequency_cm-1": 150, "symmetry": "B1g", "relative_intensity": null, "raman_active": true, "kinetic_energy": "S 94%", "motion": "shifts S₂ groups"}, {"frequency_cm-1": 166, "symmetry": "B1u (∥ c)", "relative_intensity": 3, "raman_active": false, "kinetic_energy": "S 94%", "motion": "shifts S₂ groups"}, {"frequency_cm-1": 168, "symmetry": "B3u (∥ a)", "relative_intensity": 30, "raman_active": false, "kinetic_energy": "S 87%", "motion": "shifts S₂ groups"}, {"frequency_cm-1": 171, "symmetry": "B2u (∥ b)", "relative_intensity": 12, "raman_active": false, "kinetic_energy": "S 93%", "motion": "turns S₂ groups"}, {"frequency_cm-1": 175, "symmetry": "B1g", "relative_intensity": null, "raman_active": true, "kinetic_energy": "S 98%", "motion": "shifts S₂ groups"}, {"frequency_cm-1": 177, "symmetry": "Au", "relative_intensity": null, "raman_active": false, "kinetic_energy": "S 99%"}, {"frequency_cm-1": 177, "symmetry": "B3g", "relative_intensity": null, "raman_active": true, "kinetic_energy": "S 98%", "motion": "shifts S₂ groups"}, {"frequency_cm-1": 180, "symmetry": "B2u (∥ b)", "relative_intensity": 74, "raman_active": false, "kinetic_energy": "S 86%"}, {"frequency_cm-1": 182, "symmetry": "B2g", "relative_intensity": null, "raman_active": true, "kinetic_energy": "S 97%", "motion": "turns S₂ groups"}, {"frequency_cm-1": 185, "symmetry": "B1u (∥ c)", "relative_intensity": 30, "raman_active": false, "kinetic_energy": "S 97%"}, {"frequency_cm-1": 187, "symmetry": "B2g", "relative_intensity": null, "raman_active": true, "kinetic_energy": "S 91%"}, {"frequency_cm-1": 187, "symmetry": "Ag", "relative_intensity": null, "raman_active": true, "kinetic_energy": "S 100%"}, {"frequency_cm-1": 190, "symmetry": "B3g", "relative_intensity": null, "raman_active": true, "kinetic_energy": "S 100%"}, {"frequency_cm-1": 192, "symmetry": "B3u (∥ a)", "relative_intensity": 37, "raman_active": false, "kinetic_energy": "S 87%"}, {"frequency_cm-1": 193, "symmetry": "B1g", "relative_intensity": null, "raman_active": true, "kinetic_energy": "S 87%"}, {"frequency_cm-1": 210, "symmetry": "B2u (∥ b)", "relative_intensity": 74, "raman_active": false, "kinetic_energy": "S 91%", "motion": "stretches Th–S"}, {"frequency_cm-1": 210, "symmetry": "B1g", "relative_intensity": null, "raman_active": true, "kinetic_energy": "S 94%", "motion": "stretches Th–S"}, {"frequency_cm-1": 212, "symmetry": "B3u (∥ a)", "relative_intensity": 26, "raman_active": false, "kinetic_energy": "S 95%", "motion": "stretches Th–S"}, {"frequency_cm-1": 217, "symmetry": "B1u (∥ c)", "relative_intensity": 78, "raman_active": false, "kinetic_energy": "S 96%", "motion": "stretches Th–S"}, {"frequency_cm-1": 220, "symmetry": "B3g", "relative_intensity": null, "raman_active": true, "kinetic_energy": "S 98%", "motion": "stretches Th–S"}, {"frequency_cm-1": 220, "symmetry": "Au", "relative_intensity": null, "raman_active": false, "kinetic_energy": "S 100%", "motion": "shifts S₂ groups"}, {"frequency_cm-1": 224, "symmetry": "Ag", "relative_intensity": null, "raman_active": true, "kinetic_energy": "S 98%", "motion": "shifts S₂ groups"}, {"frequency_cm-1": 226, "symmetry": "B2u (∥ b)", "relative_intensity": 8, "raman_active": false, "kinetic_energy": "S 99%", "motion": "stretches Th–S"}, {"frequency_cm-1": 229, "symmetry": "B1u (∥ c)", "relative_intensity": 17, "raman_active": false, "kinetic_energy": "S 95%", "motion": "stretches Th–S"}, {"frequency_cm-1": 234, "symmetry": "B3u (∥ a)", "relative_intensity": 23, "raman_active": false, "kinetic_energy": "S 98%", "motion": "stretches Th–S"}, {"frequency_cm-1": 238, "symmetry": "B1g", "relative_intensity": null, "raman_active": true, "kinetic_energy": "S 99%", "motion": "stretches Th–S"}, {"frequency_cm-1": 239, "symmetry": "B3g", "relative_intensity": null, "raman_active": true, "kinetic_energy": "S 95%", "motion": "stretches Th–S"}, {"frequency_cm-1": 240, "symmetry": "B2g", "relative_intensity": null, "raman_active": true, "kinetic_energy": "S 98%", "motion": "shifts S₂ groups"}, {"frequency_cm-1": 242, "symmetry": "Au", "relative_intensity": null, "raman_active": false, "kinetic_energy": "S 99%", "motion": "stretches Th–S"}, {"frequency_cm-1": 254, "symmetry": "Ag", "relative_intensity": null, "raman_active": true, "kinetic_energy": "S 97%", "motion": "stretches Th–S"}, {"frequency_cm-1": 257, "symmetry": "B2g", "relative_intensity": null, "raman_active": true, "kinetic_energy": "S 99%", "motion": "stretches Th–S"}, {"frequency_cm-1": 258, "symmetry": "B2u (∥ b)", "relative_intensity": 26, "raman_active": false, "kinetic_energy": "S 98%", "motion": "stretches Th–S"}, {"frequency_cm-1": 267, "symmetry": "Ag", "relative_intensity": null, "raman_active": true, "kinetic_energy": "S 99%", "motion": "stretches Th–S"}, {"frequency_cm-1": 271, "symmetry": "B3u (∥ a)", "relative_intensity": 15, "raman_active": false, "kinetic_energy": "S 99%", "motion": "stretches Th–S"}, {"frequency_cm-1": 271, "symmetry": "B3g", "relative_intensity": null, "raman_active": true, "kinetic_energy": "S 99%", "motion": "stretches Th–S"}, {"frequency_cm-1": 272, "symmetry": "Au", "relative_intensity": null, "raman_active": false, "kinetic_energy": "S 99%"}, {"frequency_cm-1": 273, "symmetry": "B1u (∥ c)", "relative_intensity": 6, "raman_active": false, "kinetic_energy": "S 99%", "motion": "stretches Th–S"}, {"frequency_cm-1": 277, "symmetry": "B1g", "relative_intensity": null, "raman_active": true, "kinetic_energy": "S 99%", "motion": "stretches Th–S"}, {"frequency_cm-1": 277, "symmetry": "B2g", "relative_intensity": null, "raman_active": true, "kinetic_energy": "S 98%", "motion": "stretches Th–S"}, {"frequency_cm-1": 282, "symmetry": "Ag", "relative_intensity": null, "raman_active": true, "kinetic_energy": "S 99%"}, {"frequency_cm-1": 289, "symmetry": "B2g", "relative_intensity": null, "raman_active": true, "kinetic_energy": "S 97%"}, {"frequency_cm-1": 293, "symmetry": "B2u (∥ b)", "relative_intensity": 0, "raman_active": false, "kinetic_energy": "S 100%"}, {"frequency_cm-1": 294, "symmetry": "B1u (∥ c)", "relative_intensity": 2, "raman_active": false, "kinetic_energy": "S 100%", "motion": "stretches Th–S"}, {"frequency_cm-1": 294, "symmetry": "B3u (∥ a)", "relative_intensity": 0, "raman_active": false, "kinetic_energy": "S 100%", "motion": "stretches Th–S"}, {"frequency_cm-1": 299, "symmetry": "Au", "relative_intensity": null, "raman_active": false, "kinetic_energy": "S 97%", "motion": "stretches Th–S"}, {"frequency_cm-1": 300, "symmetry": "B3g", "relative_intensity": null, "raman_active": true, "kinetic_energy": "S 99%", "motion": "stretches Th–S"}, {"frequency_cm-1": 308, "symmetry": "B1g", "relative_intensity": null, "raman_active": true, "kinetic_energy": "S 100%", "motion": "stretches Th–S"}, {"frequency_cm-1": 325, "symmetry": "B1u (∥ c)", "relative_intensity": 0, "raman_active": false, "kinetic_energy": "S 98%", "motion": "turns S₂ groups"}, {"frequency_cm-1": 335, "symmetry": "B3u (∥ a)", "relative_intensity": 0, "raman_active": false, "kinetic_energy": "S 100%", "motion": "turns S₂ groups"}, {"frequency_cm-1": 336, "symmetry": "B3g", "relative_intensity": null, "raman_active": true, "kinetic_energy": "S 99%", "motion": "turns S₂ groups"}, {"frequency_cm-1": 340, "symmetry": "B1g", "relative_intensity": null, "raman_active": true, "kinetic_energy": "S 100%", "motion": "turns S₂ groups"}, {"frequency_cm-1": 399, "symmetry": "Ag", "relative_intensity": null, "raman_active": true, "kinetic_energy": "S 100%", "motion": "stretches S–S"}, {"frequency_cm-1": 399, "symmetry": "B2g", "relative_intensity": null, "raman_active": true, "kinetic_energy": "S 99%", "motion": "stretches S–S"}, {"frequency_cm-1": 401, "symmetry": "Au", "relative_intensity": null, "raman_active": false, "kinetic_energy": "S 99%", "motion": "stretches S–S"}, {"frequency_cm-1": 403, "symmetry": "B2u (∥ b)", "relative_intensity": 0, "raman_active": false, "kinetic_energy": "S 100%", "motion": "stretches S–S"}]}, "structure": {"cell": {"a": 7.646, "b": 10.226, "c": 7.686}, "sites": [["Th", "8d", 0.2325, 0.1461, 0.0203], ["S", "4c", 0, 0.7517, 0.25], ["S", "8d", 0.0978, 0.3986, 0.1506], ["S", "8d", 0.1381, 0.1082, 0.389]], "relaxed_in": "r²SCAN", "starting_structure": "a calculated one from the Materials Project"}, "ground_state": {"method": "r²SCAN", "program": "dft", "energy_above_hull_meV_per_atom": 0, "magnetic_order": "none"}, "notes_on_the_results": {"notes": ["The second strongest line, at 124 cm⁻¹, is 90% as strong as the strongest, so a small error could make them change places.", "The Born charges, as means over directions and each element's atoms, are 5.79 for Th and −2.31 for S. A line's dipole needn't follow from the mean Born charges, since their principal values run from −3.95 to 0.48 for S."]}, "run_times": {"this_property": ["r²SCAN DFPT Γ-point phonons, permittivity and Born charges with their ground state (28 atoms, 36 k-points, 100-point k-mesh for the density and further k-points of its own for the field's response): 7.6 min on 16 vCPUs (Intel Xeon)."]}}